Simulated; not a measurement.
{"formula": "Pd2Se3", "space_group": "Cmcm", "property": "one free layer's structure and bands, and the energy to peel it off the crystal", "method": {"name": "r²SCAN+rVV10, with HSE06 for the gap that is marked so", "program": "dft", "known_error": "In our tests its exfoliation energies lay within the wide scatter of measurements for three crystals and 35% under the one measurement for a fourth, the gaps of 11 monolayers were on average a fifth narrower than tunnelling spectra give on a substrate (which itself narrows them), and the ionisation energies of three dichalcogenides were within 0.15 eV of the usual values on a substrate, so that with the narrow gaps their affinities came out 0.4 to 0.6 eV too large, while wide-gap BN's ionisation energy was 1.5 eV too small. Those tests were all without HSE06."}, "notes": ["Here k is in the reciprocal vectors of the layer's cell.", "The layer's values leave out spin–orbit coupling.", "The shortest contact between the crystal's layers is Se–Se.", "The layer was relaxed with about 14 Å of vacuum between its images, keeping its symmetry, and wasn't tested for distortions or unstable vibrations. Its cell is converged to about 0.3% by its stress, with any steps made between relaxations in fixed cells.", "The space group and the ground state are the bulk crystal's, as are the sizes of the errors in the later notes, though their warnings about the method hold for the layer too."], "caution": "Some of these results are doubtful; see the notes after them.", "structure": {"free_layer": {"layer_group_in_its_standard_setting": "pmmn", "cell": {"a": 5.915, "b": 5.983, "gamma": 90.0}, "columns": ["element", "x", "y", "height_Å"], "atoms": [["Pd", 0.0, 0.0, 0.0], ["Pd", 0.0, 0.5, 0.0], ["Pd", 0.5, 0.0, 0.0], ["Pd", 0.5, 0.5, 0.0], ["Se", 0.75, 0.0517, -1.914], ["Se", 0.75, 0.4483, -1.914], ["Se", 0.25, 0.75, -1.38], ["Se", 0.75, 0.25, 1.38], ["Se", 0.25, 0.5517, 1.914], ["Se", 0.25, 0.9483, 1.914]], "relaxed_in": "r²SCAN+rVV10"}, "bulk_crystal": {"cell": {"a": 6.091, "b": 12.762, "c": 5.851}, "sites": [["Pd", "8d", 0.25, 0.25, 0], ["Se", "4c", 0, 0.1435, 0.25], ["Se", "8g", 0.1949, 0.4011, 0.25]], "relaxed_in": "r²SCAN+rVV10", "starting_structure": "a calculated one from the Open Quantum Materials Database"}}, "values": {"exfoliation_energy_meV_per_Å2": 19.5, "exfoliation_energy_meV_per_atom": 69, "layer_band_gap_eV": 0.51, "layer_gap_is_direct": false, "layer_least_direct_gap_eV": 0.75, "layer_valence_top_at": "Γ", "layer_conduction_bottom_at": "a point near k = (0.41, 0.48)", "layer_band_gap_hse06_eV": 1.31, "layer_ionisation_energy_eV": 4.9, "layer_electron_affinity_eV": 4.4, "layer_magnetic_order": "none", "layer_thickness_between_outermost_nuclei_Å": 3.83, "layer_strain_when_freed_percent": {"least": -1.8, "greatest": 1.1}, "layer_spacing_in_the_crystal_Å": 6.38, "shortest_contact_between_layers_Å": 3.61}, "ground_state": {"method": "r²SCAN+rVV10", "program": "dft", "energy_above_hull_meV_per_atom": 27, "magnetic_order": "none"}, "notes_on_the_results": {"notes": ["Where the edges lie is less sure than the gap, since other valleys may come close.", "In HSE06, by the DFT code, at the same positions and without spin–orbit coupling, the layer's gap is 1.31 eV, direct or nearly so. The crystal's gap in HSE06 is 0.96 eV.", "The remaining notes are on the crystal's structure and ground state.", "In r²SCAN+rVV10, a gap as narrow as this crystal's is often half the real one, or less."]}, "run_times": {"this_property": ["r²SCAN+rVV10 single point, 6 runs (10 atoms): from 15 s (36 k-points, cell with vacuum) to 27 s (180 k-points) on 4 vCPUs (AMD EPYC), summing to 2.1 min.", "r²SCAN+rVV10 single point, 4 runs (10 atoms, 180 k-points): 9 to 10 s each on 16 vCPUs (AMD EPYC), summing to 38 s.", "r²SCAN+rVV10 relaxation in a fixed cell, 4 runs (10 atoms, 30 k-points, cell with vacuum, 4 steps): 7 to 12 s each on 16 vCPUs (AMD EPYC), summing to 38 s.", "r²SCAN+rVV10 single point with band energies, 2 runs (10 atoms, 36 k-points, cell with vacuum): 11 s (bands at 18 k-points) and 24 s (bands at 70 k-points) on 16 vCPUs (AMD EPYC).", "r²SCAN+rVV10 single point with band energies (10 atoms, 36 k-points, bands at 10 k-points, cell with vacuum): 26 s on 4 vCPUs (AMD EPYC).", "HSE06 single point with band energies (10 atoms, 18 k-points, bands at 2 k-points): 37 s on 32 vCPUs (AMD EPYC).", "HSE06 single point with band energies (10 atoms, 90 k-points, bands at 4 k-points): 58 s on 16 vCPUs (AMD EPYC).", "HSE06 single point (10 atoms, 90 k-points): 86 s on 16 vCPUs (AMD EPYC).", "Together these used 98 vCPU-minutes."]}}